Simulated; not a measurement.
{"formula": "In3Ga4", "space_group": "I4/mmm", "property": "optical response and colour of a metal", "method": {"name": "r²SCAN", "program": "dft", "known_error": "In our tests on 21 metals, its reflectance near 633 nm missed the measured one by 4 percentage points in the median, but by 19 to 28 in copper, TiN and AuAl₂, and in an earlier test by 38 in VN."}, "notes": ["The spectrum is that of independent particles, without local fields or spin–orbit coupling. The free electrons' damping isn't calculated, but taken as 0.1 eV. The transitions between bands are smeared by 0.1 eV, and their lifetimes, which would smooth peaks and dips, are left out.", "A reflectance is a flat surface's at normal incidence, and the colour is that of its mirror reflection in daylight. They and ε are means over polarisations. The film is free-standing and has that mean ε, and the sunlight is AM1.5G. The sphere is far smaller than the wavelength, and a value for a range is a mean over photon energy.", "The lowest plasmon is taken as the first energy at which ε₁ rises through zero with an ε₂ under 2, or under 5 if that zero is sharp. The strongest peak of energy loss can lie far higher. Over 8 eV ε₁ often grazes zero, so the plasmon can be many eV wide, and another zero could have counted. Its energy hasn't been tested against measurement."], "structure": {"cell": {"a": 3.237, "c": 28.806}, "sites": [["In", "2a", 0, 0, 0], ["In", "4e", 0, 0, 0.2937], ["Ga", "4e", 0, 0, 0.1328], ["Ga", "4e", 0, 0, 0.4249]], "relaxed_in": "r²SCAN", "starting_structure": "a calculated one from the Alexandria database"}, "values": {"unscreened_plasma_energy_of_free_electrons_eV": 9.93, "least_unscreened_plasma_energy_over_polarisations_eV": 8.47, "polarisation_of_plasmon_and_onset": "across c", "lowest_plasmon_eV": 12.23, "interband_onset_eV": null, "reflectance_percent": {"450 nm": 92, "550 nm": 92, "633 nm": 92, "650 nm": 92}, "permittivity_at_633_nm": {"ε1": -50, "ε2": 17}, "interband_ε2": {"0.5 eV": 215, "0.75 eV": 72, "1 eV": 50, "1.25 eV": 50, "1.5 eV": 40, "2 eV": 15, "3 eV": 4.3, "5 eV": 0.91}, "plasmonic_quality_−ε1/ε2_at_633_nm": 2.9, "colour_CIELAB": {"L*": 97, "a*": 0, "b*": 0, "C*": 0}, "sunlight_absorbed_by_an_opaque_piece_percent": 8, "daylight_through_a_10_nm_film_percent": 11, "width_of_hyperbolic_range_eV": 0.0, "absorption_of_a_small_sphere_in_water_um2_per_um3": {"400 to 700 nm": 2.5, "700 to 1350 nm": 0.75}, "mean_interband_ε2_from_800_to_2500_nm": 68}, "ground_state": {"method": "r²SCAN", "program": "dft", "energy_above_hull_meV_per_atom": 102, "magnetic_order": "none"}, "notes_on_the_results": {"notes": ["The free electrons' plasma energy is 9.93 eV (10.6 across c and 8.5 along c). The plasmon is given for light polarised across c, where the crystal conducts best. With the transitions between bands, the lowest plasmon lies at 12.23 eV, where that polarisation's ε₁ rises through zero and ε₂, with the free electrons' part, is 0.07.", "For light polarised across c, the ε₂ of the transitions between bands is already over 1 at 0.3 eV, the lowest energy that is looked at, so no onset is given. But it falls under 1 higher up. Counting only energies below 5 eV, it stays there longest from 4.54 eV, and that stretch lasts up to 20 eV, as far as is looked. A clear window, in which it stays under 1 just above the plasmon, is looked for only where the plasmon lies under 5 eV.", "At 633 nm, depending on the polarisation, it reflects 93% across c and 88% along c, a contrast of 5 points.", "The absorption of a small sphere of it in water has no strong, clear peak between 0.5 and 5 eV, but rises to 35 μm² per μm³ by 5 eV. The sphere's plasmon needs ε₁ near −3.5 and a small ε₂."]}, "run_times": {"this_property": ["r²SCAN single point with independent-particle optics (7 atoms, 400 k-points, 100-point k-mesh for the optics, 93 bands, k·p interpolation between the k-points): 78 s on 4 vCPUs (AMD EPYC)."]}}